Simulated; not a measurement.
{"formula": "ZrPdPtZn", "space_group": "I-4m2", "property": "optical response and colour of a metal", "method": {"name": "r²SCAN", "program": "dft", "known_error": "In our tests on 21 metals, its reflectance near 633 nm missed the measured one by 4 percentage points in the median, but by 19 to 28 in copper, TiN and AuAl₂, and in an earlier test by 38 in VN."}, "notes": ["The spectrum is that of independent particles, without local fields or spin–orbit coupling. The free electrons' damping isn't calculated, but taken as 0.1 eV. The transitions between bands are smeared by 0.1 eV, and their lifetimes, which would smooth peaks and dips, are left out.", "A reflectance is a flat surface's at normal incidence, and the colour is that of its mirror reflection in daylight. They and ε are means over polarisations. The film is free-standing and has that mean ε, and the sunlight is AM1.5G. The sphere is far smaller than the wavelength, and a value for a range is a mean over photon energy.", "The lowest plasmon is taken as the first energy at which ε₁ rises through zero with an ε₂ under 2, or under 5 if that zero is sharp. The strongest peak of energy loss can lie far higher. Over 8 eV ε₁ often grazes zero, so the plasmon can be many eV wide, and another zero could have counted. Its energy hasn't been tested against measurement."], "structure": {"cell": {"a": 4.1, "c": 7.671}, "sites": [["Zr", "2a", 0, 0, 0], ["Pd", "2c", 0, 0.5, 0.25], ["Pt", "2d", 0, 0.5, 0.75], ["Zn", "2b", 0, 0, 0.5]], "relaxed_in": "r²SCAN", "starting_structure": "a calculated one from the Alexandria database"}, "values": {"unscreened_plasma_energy_of_free_electrons_eV": 2.47, "least_unscreened_plasma_energy_over_polarisations_eV": 1.72, "polarisation_of_plasmon_and_onset": "across c", "lowest_plasmon_eV": 13.14, "interband_onset_eV": null, "reflectance_percent": {"450 nm": 50, "550 nm": 52, "633 nm": 52, "650 nm": 52}, "permittivity_at_633_nm": {"ε1": 5.7, "ε2": 22}, "interband_ε2": {"0.5 eV": 57, "0.75 eV": 43, "1 eV": 34, "1.25 eV": 30, "1.5 eV": 28, "2 eV": 22, "3 eV": 15, "5 eV": 11}, "colour_CIELAB": {"L*": 77, "a*": -2, "b*": 2, "C*": 3}, "sunlight_absorbed_by_an_opaque_piece_percent": 45, "daylight_through_a_10_nm_film_percent": 20, "width_of_hyperbolic_range_eV": 0.0, "absorption_of_a_small_sphere_in_water_um2_per_um3": {"400 to 700 nm": 13, "700 to 1350 nm": 4.4}, "mean_interband_ε2_from_800_to_2500_nm": 36}, "ground_state": {"method": "r²SCAN", "program": "dft", "energy_above_hull_meV_per_atom": 68, "magnetic_order": "none"}, "notes_on_the_results": {"notes": ["The free electrons' plasma energy is 2.47 eV (2.8 across c and 1.7 along c). The plasmon is given for light polarised across c, where the crystal conducts best. That polarisation's ε₁ first rises through zero at 0.31 eV, but with an ε₂ of 72 that is too damped to count as a plasmon. The lowest zero that is sharp, or has little loss, is the plasmon at 13.14 eV.", "Up to 8 eV, the mean ε₂ of the transitions between bands has a local peak of 63 at 0.4 eV. For light polarised across c, the ε₂ of the transitions between bands is already over 1 at 0.3 eV, the lowest energy that is looked at, so no onset is given. A clear window, in which it stays under 1 just above the plasmon, is looked for only where the plasmon lies under 5 eV.", "The absorption of a small sphere of it in water has no strong, clear peak between 0.5 and 5 eV, but rises to 46 μm² per μm³ by 5 eV. The sphere's plasmon needs ε₁ near −3.5 and a small ε₂.", "From 2.53 eV to 3.30 eV, ε₁ is negative for one polarisation and positive for another, and that is the widest of several such stretches. But to count as hyperbolic it has to be larger in size than ε₂ in both, and no such range is 0.05 eV wide. Within that stretch it comes nearest at 2.80 eV, where ε is −1.7 + 17i across c and 4.4 + 14i along c."]}, "run_times": {"this_property": ["r²SCAN single point with independent-particle optics (4 atoms, 972 k-points, 486-point k-mesh for the optics, 67 bands, k·p interpolation between the k-points): 34 s on 4 vCPUs (AMD EPYC)."]}}